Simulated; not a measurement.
{"formula": "SrSn2F6", "space_group": "C2/c", "property": "refractive index and optical absorption", "method": {"name": "r²SCAN by independent particles, moved to HSE06's gap, without excitons, local fields, phonons or spin–orbit coupling", "program": "dft", "known_error": "In our tests on 54 crystals with direct gaps over 1.2 eV, it missed the refractive index measured below the gap by 3% on average, while Abbe numbers were about a quarter too high, and absorption near the edge was often only half the measured."}, "notes": ["The onsets rest on HSE06's gap, which is too narrow in such halides, and leave out excitons, which lower a real edge and so take back part of that error. In our tests on five, that gap lay from 1.5 eV under the measured edge of absorption to 0.3 above it.", "Coordinates of k are in the reciprocal axes of the conventional cell.", "The remaining notes are on the crystal's structure and ground state.", "The gap of a halide in r²SCAN is typically 25 to 35% too narrow, by our tests."], "caution": "The crystal's structure or ground state is in some doubt; see the notes after the results.", "structure": {"cell": {"a": 11.547, "b": 7.908, "c": 7.944, "beta": 124}, "sites": [["Sr", "4e", 0, 0.1356, 0.25], ["Sn", "8f", 0.1671, 0.4114, 0.7657], ["F", "8f", 0.0831, 0.3567, 0.1267], ["F", "8f", 0.1326, 0.0115, 0.5976], ["F", "8f", 0.2048, 0.3942, 0.5327]], "relaxed_in": "r²SCAN", "starting_structure": "a calculated one from the Alexandria database"}, "values": {"refractive_index_at_long_wavelengths": 1.75, "electronic_permittivity": 3.06, "refractive_index_at_589_nm": 1.79, "refractive_index_at_589_nm_by_polarisation": {"along b": 1.74, "at 4° from c": 1.79, "nearly perpendicular to the bc plane": 1.85}, "birefringence_at_long_wavelengths": 0.083, "birefringence_at_589_nm": 0.106, "abbe_number": 23, "onset_of_direct_absorption_at_1_per_μm_eV": 4.61, "onset_above_band_gap_eV": 0.11, "onset_of_direct_absorption_at_10_per_μm_eV": 4.79, "direct_absorption_at_589_nm_per_μm": 0, "efficiency_of_an_ideal_solar_cell_0.5_μm_thick_by_direct_absorption_percent": 0.0}, "ground_state": {"method": "r²SCAN", "program": "dft", "energy_above_hull_meV_per_atom": 18, "magnetic_order": "none"}, "notes_on_the_results": {"notes": ["Every transition is moved up by 0.61 eV, which makes the least direct gap 4.61 eV, as in HSE06. The band gap in HSE06 is 4.49 eV, and without phonons nothing is absorbed between the two.", "The transition across r²SCAN's least direct gap, at a point near k = (0, 0.62, 0), is weak: its Kane energy 2|p|²/m is 0.92 eV, as a mean over polarisations. The first transition at that point whose mean Kane energy is 1 eV or more lies 0.93 eV higher.", "Some polarisation reaches 1 per μm at 4.61 eV, and at 4.76 eV all of them do, a spread of 0.16 eV. The first polarisation lies at 14° from a and the last at 7° from c, 77° apart.", "Up to 12 eV, the mean ε₂, smoothed, has peaks of 3.4 at 5.2 eV, 3.6 at 6.3 eV and 2.0 at 9.7 eV.", "The remaining notes are on the crystal's structure and ground state.", "The crystal lies 18 meV per atom above another structure of this formula, one built by analogy in space group P-1."]}, "run_times": {"this_property": ["HSE06 single point with band energies (18 atoms, 3×3×3 k-mesh, bands at 9 k-points): 35 s on 16 vCPUs (AMD EPYC).", "r²SCAN single point with independent-particle optics, 2 runs (18 atoms, 60 k-points): 29 s (1 k-point for the optics, 44 empty bands) and 19 min (71 empty bands) on 4 vCPUs (AMD EPYC).", "Together these used 89 vCPU-minutes."]}}